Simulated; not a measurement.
{"material": "amorphous Y₀.₇B₀.₃O₁.₅ on 4H-SiC", "family": "amorphous insulators on GaN and silicon carbide", "design": {"channel": "4H-SiC", "host": "Y", "guest": "B", "share": 0.3, "nitrogen": 0}, "what": "one cell of amorphous Y₀.₇B₀.₃O₁.₅", "formula": "Y28B12O60", "method": "Quenched from the melt with the learned potential PET-MAD, which also gave the vibrations, and relaxed with its cell in r²SCAN (our DFT code). The gap with vibrations is from one snapshot, so its difference from the gap at rest is noisy. A gap is at Γ. It passes over one filled level for every 20 anions, and up to as many empty ones that are spread over fewer than ten atoms. The optical permittivity is from r²SCAN in VASP.", "check_against_measurements": {"summary": "Barriers for holes were compared with 18 photoemission values from three groups, mostly of simple oxides on GaN. A change of insulator within one group's values was 0.63 eV off, against 1.03 eV for predicting no change, but among the metal oxides alone it was hardly better than predicting no change. Barriers for electrons failed the same check (1.6 eV off, no better than no change), and oxynitrides, the interface's own dipole and the other properties are unchecked.", "properties": {"barrier for holes": {"bar": "missed, with an error in a change of 0.63 eV, where 0.5 was allowed and predicting no change gives 1.03", "least_change_taken_as_resolved": "0.65 eV"}}, "failed": {"barrier for electrons": "an error in a change of 1.63 eV, against a bar of 0.50 and 1.60 for predicting no change"}}, "known_limit": "Against 12 measured cases on GaN and SiC, ten of this method's conduction edges were within about 0.8 eV, as often high as low. MgO's was about 3 eV too low, and that of an oxide of Al and Ti 1.5 eV too high. So a change in the barrier for electrons between insulators was no better than predicting none.", "caveats": ["By our own rule, a cell is partly crystallised if its cations' strongest Bragg peak is over half a perfect crystal's. Glassy ones have 0.15 to 0.4 of it, and some lie between.", "The hybrid's gaps of these glasses can miss those of real films by about 2 eV either way. Silica's is 9.9 eV against a measured 8.9 (Afanas'ev and Stesmans, 2000), and MgO's barriers on GaN are 2.3 eV for holes and 0.1 for electrons, against a measured 1.2 and 2.8 (Supardan and colleagues, 2019)."], "quench_ps": 13.8, "partly_crystallised": false, "density_g_cm3": 4.206, "optical_permittivity_zz": 3.342, "gap_ev": {"r2scan": 4.431, "hse06": 5.45, "dielectric_dependent_pbe0": 6.641, "dielectric_dependent_pbe0_with_vibrations": 6.482}, "cations": {"B": {"anions_around": 3.0, "median_bond_angstrom": 1.374}, "Y": {"anions_around": 6.5, "median_bond_angstrom": 2.32}}, "largest_force_left_ev_angstrom": 0.033, "structure_from_learned_potential": {"lattice_angstrom": [[11.251, 0.0, 0.0], [0.0, 11.251, 0.0], [0.0, 0.0, 11.251]], "sites_fractional": [["B", 0.2512, 0.5506, 0.7156], ["B", 0.3536, 0.809, 0.9284], ["B", 0.7179, 0.6597, 0.8225], ["Y", 0.9582, 0.0141, 0.2088], ["Y", 0.5757, 0.9521, 0.9846], ["O", 0.0806, 0.7338, 0.4747], ["O", 0.6081, 0.8275, 0.1281], ["Y", 0.7262, 0.3794, 0.7044], ["O", 0.2595, 0.3054, 0.0482], ["O", 0.3035, 0.2679, 0.6819], ["O", 0.4968, 0.3544, 0.1612], ["O", 0.8967, 0.0011, 0.5874], ["O", 0.0604, 0.2523, 0.8764], ["B", 0.0071, 0.285, 0.3582], ["O", 0.6743, 0.2618, 0.4358], ["O", 0.5557, 0.4319, 0.4074], ["O", 0.5073, 0.6745, 0.5173], ["O", 0.4574, 0.3399, 0.8818], ["Y", 0.0746, 0.6991, 0.7095], ["O", 0.453, 0.0611, 0.617], ["Y", 0.0716, 0.2412, 0.0843], ["O", 0.1876, 0.0815, 0.5562], ["B", 0.5934, 0.339, 0.4829], ["O", 0.6596, 0.9056, 0.5012], ["Y", 0.2424, 0.9513, 0.2027], ["O", 0.4667, 0.7619, 0.9291], ["Y", 0.6982, 0.6767, 0.5852], ["Y", 0.4334, 0.7195, 0.1523], ["O", 0.2365, 0.6168, 0.616], ["O", 0.1828, 0.085, 0.8386], ["O", 0.0864, 0.9306, 0.3212], ["O", 0.1163, 0.5417, 0.1967], ["O", 0.6499, 0.5697, 0.7691], ["Y", 0.4918, 0.2056, 0.7313], ["O", 0.3095, 0.8482, 0.0377], ["Y", 0.2857, 0.9882, 0.6983], ["Y", 0.8022, 0.4724, 0.027], ["Y", 0.6926, 0.8749, 0.2996], ["O", 0.1255, 0.0537, 0.0871], ["O", 0.5692, 0.0528, 0.2999], ["Y", 0.4817, 0.5433, 0.8999], ["O", 0.8601, 0.8388, 0.2222], ["O", 0.4155, 0.5589, 0.3098], ["O", 0.7849, 0.3513, 0.8863], ["O", 0.9778, 0.7795, 0.8679], ["Y", 0.723, 0.1979, 0.2311], ["Y", 0.7414, 0.0821, 0.5256], ["Y", 0.7946, 0.1557, 0.922], ["O", 0.361, 0.0552, 0.3333], ["O", 0.8939, 0.3253, 0.3285], ["Y", 0.049, 0.7323, 0.2579], ["O", 0.7694, 0.4956, 0.5591], ["O", 0.7683, 0.6397, 0.93], ["B", 0.0161, 0.5231, 0.1315], ["O", 0.3073, 0.8653, 0.5361], ["O", 0.1479, 0.52, 0.7778], ["O", 0.7678, 0.9471, 0.9292], ["O", 0.2813, 0.8247, 0.8323], ["O", 0.9196, 0.6297, 0.3921], ["Y", 0.7876, 0.4817, 0.3713], ["Y", 0.4666, 0.9503, 0.4712], ["Y", 0.2373, 0.2517, 0.5006], ["O", 0.3499, 0.3731, 0.3776], ["O", 0.3542, 0.5139, 0.7624], ["O", 0.6389, 0.1445, 0.0479], ["O", 0.0653, 0.3217, 0.4573], ["B", 0.456, 0.0555, 0.2551], ["Y", 0.8794, 0.9089, 0.7564], ["Y", 0.4457, 0.211, 0.0263], ["Y", 0.3056, 0.6989, 0.4519], ["O", 0.5606, 0.3412, 0.5988], ["O", 0.7329, 0.7624, 0.7595], ["O", 0.6676, 0.6726, 0.3775], ["O", 0.2585, 0.7593, 0.2637], ["O", 0.9737, 0.0594, 0.8572], ["O", 0.4587, 0.0757, 0.8787], ["O", 0.9086, 0.7106, 0.593], ["O", 0.428, 0.0406, 0.1375], ["O", 0.7046, 0.3994, 0.1944], ["Y", 0.1227, 0.9107, 0.9329], ["B", 0.552, 0.7017, 0.4079], ["B", 0.5934, 0.4237, 0.1408], ["Y", 0.0688, 0.947, 0.5141], ["O", 0.8794, 0.1689, 0.0998], ["O", 0.0419, 0.8393, 0.0926], ["O", 0.6018, 0.5129, 0.0588], ["O", 0.0635, 0.2052, 0.2804], ["O", 0.9242, 0.6074, 0.1328], ["O", 0.7093, 0.1773, 0.7171], ["B", 0.0725, 0.1347, 0.8497], ["B", 0.4407, 0.453, 0.3685], ["O", 0.4905, 0.7865, 0.3415], ["B", 0.9666, 0.6872, 0.4864], ["Y", 0.2428, 0.3497, 0.8408], ["Y", 0.8588, 0.7848, 0.0317], ["Y", 0.2965, 0.4484, 0.1782], ["O", 0.3617, 0.5693, 0.052], ["O", 0.805, 0.0542, 0.3327], ["O", 0.9949, 0.4242, 0.0658], ["O", 0.0939, 0.8876, 0.6994]]}, "structure_after_r2scan": {"lattice_angstrom": [[11.161, 0.208, 0.175], [0.208, 11.15, 0.047], [0.175, 0.047, 11.362]], "sites_fractional": [["B", 0.2551, 0.5499, 0.7138], ["B", 0.3654, 0.8094, 0.929], ["B", 0.7177, 0.6681, 0.8207], ["Y", 0.9591, 0.0128, 0.2085], ["Y", 0.5804, 0.9511, 0.9884], ["O", 0.0812, 0.7297, 0.4728], ["O", 0.627, 0.8197, 0.1238], ["Y", 0.7242, 0.3795, 0.701], ["O", 0.2608, 0.3074, 0.0529], ["O", 0.302, 0.2704, 0.6885], ["O", 0.4966, 0.3588, 0.1606], ["O", 0.8973, 0.9942, 0.5841], ["O", 0.067, 0.2534, 0.8835], ["B", 0.0023, 0.284, 0.3579], ["O", 0.6655, 0.2512, 0.4394], ["O", 0.5507, 0.4287, 0.4099], ["O", 0.5036, 0.6828, 0.5134], ["O", 0.4618, 0.3399, 0.8812], ["Y", 0.0702, 0.6948, 0.7054], ["O", 0.4552, 0.0526, 0.6201], ["Y", 0.0732, 0.2416, 0.0895], ["O", 0.1839, 0.0889, 0.5597], ["B", 0.5888, 0.3365, 0.4871], ["O", 0.6591, 0.8945, 0.4987], ["Y", 0.2467, 0.9462, 0.2009], ["O", 0.4798, 0.7581, 0.9299], ["Y", 0.6955, 0.6873, 0.5853], ["Y", 0.4477, 0.7074, 0.1469], ["O", 0.2407, 0.6122, 0.6121], ["O", 0.1866, 0.0785, 0.8403], ["O", 0.0875, 0.9268, 0.3191], ["O", 0.1073, 0.5338, 0.1943], ["O", 0.6514, 0.5794, 0.7675], ["Y", 0.4934, 0.2003, 0.732], ["O", 0.3191, 0.8475, 0.0379], ["Y", 0.2816, 0.9843, 0.6949], ["Y", 0.7981, 0.4763, 0.024], ["Y", 0.6943, 0.8732, 0.2974], ["O", 0.1272, 0.0502, 0.0864], ["O", 0.567, 0.0499, 0.2999], ["Y", 0.4841, 0.5425, 0.8984], ["O", 0.865, 0.8391, 0.223], ["O", 0.4163, 0.5572, 0.3059], ["O", 0.7733, 0.3559, 0.8856], ["O", 0.9795, 0.7794, 0.8677], ["Y", 0.7195, 0.2011, 0.236], ["Y", 0.738, 0.0734, 0.5252], ["Y", 0.795, 0.16, 0.9289], ["O", 0.3568, 0.051, 0.3311], ["O", 0.8875, 0.3235, 0.3278], ["Y", 0.0488, 0.7294, 0.2555], ["O", 0.7606, 0.4973, 0.5536], ["O", 0.7672, 0.6444, 0.9266], ["B", 0.0084, 0.5206, 0.1289], ["O", 0.297, 0.8684, 0.5261], ["O", 0.1487, 0.5191, 0.7751], ["O", 0.7723, 0.9519, 0.9323], ["O", 0.2952, 0.8275, 0.8338], ["O", 0.9202, 0.6307, 0.3923], ["Y", 0.7861, 0.4899, 0.3682], ["Y", 0.463, 0.9482, 0.4686], ["Y", 0.2304, 0.2618, 0.5109], ["O", 0.3442, 0.3757, 0.3807], ["O", 0.3574, 0.5201, 0.7663], ["O", 0.6412, 0.1454, 0.0567], ["O", 0.0567, 0.3247, 0.4552], ["B", 0.4548, 0.0524, 0.2542], ["Y", 0.8832, 0.9165, 0.7601], ["Y", 0.4507, 0.2132, 0.0287], ["Y", 0.303, 0.6975, 0.4455], ["O", 0.558, 0.3438, 0.6033], ["O", 0.7331, 0.7721, 0.7581], ["O", 0.6679, 0.6709, 0.3729], ["O", 0.2588, 0.75, 0.2583], ["O", 0.9761, 0.0639, 0.8584], ["O", 0.4703, 0.0798, 0.8852], ["O", 0.9078, 0.7021, 0.5936], ["O", 0.4322, 0.0382, 0.1373], ["O", 0.7018, 0.4049, 0.1936], ["Y", 0.1264, 0.9048, 0.9342], ["B", 0.5512, 0.7041, 0.4039], ["B", 0.5896, 0.4329, 0.1455], ["Y", 0.0774, 0.9477, 0.5101], ["O", 0.8795, 0.1729, 0.1022], ["O", 0.0433, 0.834, 0.0905], ["O", 0.5931, 0.5317, 0.0719], ["O", 0.0628, 0.2021, 0.2824], ["O", 0.9141, 0.6065, 0.1355], ["O", 0.7101, 0.1753, 0.7158], ["B", 0.0766, 0.1352, 0.8541], ["B", 0.4374, 0.4511, 0.3683], ["O", 0.4895, 0.7877, 0.3338], ["B", 0.9672, 0.6837, 0.4861], ["Y", 0.2451, 0.3549, 0.8485], ["Y", 0.8552, 0.7854, 0.0339], ["Y", 0.2937, 0.4517, 0.1787], ["O", 0.3557, 0.5699, 0.0477], ["O", 0.8025, 0.0522, 0.3336], ["O", 0.9917, 0.4258, 0.0575], ["O", 0.096, 0.8847, 0.6973]]}, "run_times": ["r²SCAN and HSE06 on the channel's crystal in our DFT code (8 atoms): 8 s on 16 vCPUs (Intel Xeon).", "melt, quench and vibrations of the glass with PET-MAD, 6 runs (100 atoms): 1,463 to 1,581 s each on 4 vCPUs (AMD EPYC).", "r²SCAN relaxation of the glass in our DFT code, 6 runs (100 atoms): 143 to 268 s each on 16 vCPUs (AMD EPYC).", "levels of the glass in our DFT code, once with HSE06 and twice with dielectric-dependent PBE0, 6 runs (100 atoms): 179 to 656 s each on 16 vCPUs (AMD EPYC, Intel Xeon).", "melt and quench of the insulator on the channel with PET-MAD, 10 runs (280 atoms): 1,084 to 1,749 s each on 16 vCPUs (AMD EPYC, Intel Xeon).", "r²SCAN relaxation of the stack in our DFT code, 10 runs (376 atoms): 214 to 684 s each on 16 vCPUs (AMD EPYC, Intel Xeon)."]}